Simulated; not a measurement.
{"formula": "Y6AsP2S3", "space_group": "C2/m", "property": "electric field gradients and quadrupole couplings", "method": {"name": "r²SCAN", "program": "dft", "known_error": "In our tests on 74 crystals, 83 quadrupole couplings of various elements lay typically 10% from the measured ones, and within 25% four times in five, though small ones can be far off."}, "notes": ["The gradients are for atoms at rest. Vzz is the tensor's principal value of largest size. A coupling is the size of eQVzz/h, for the isotope's tabulated quadrupole moment Q (Stone, IAEA, INDC(NDS)-0833, 2021). A site's number counts its element's sites in the structure's order."], "caution": "Some of these results are doubtful; see the notes after them.", "values": {"sites": {"Y1": {"Vzz_1e21_V_per_m2": 0.53, "asymmetry": 0.29}, "Y2": {"Vzz_1e21_V_per_m2": 0.59, "asymmetry": 0.03}, "Y3": {"Vzz_1e21_V_per_m2": 0.52, "asymmetry": 0.29}, "As": {"Vzz_1e21_V_per_m2": 1.4, "asymmetry": 0.25, "Vzz_axis": "at 55° to its shortest bond (to Y)", "isotope": "75As", "quadrupole_coupling_size_MHz": 10.5, "highest_NQR_line_MHz": 5.3}, "P": {"Vzz_1e21_V_per_m2": 0.62, "asymmetry": 0.07}, "S1": {"Vzz_1e21_V_per_m2": -0.98, "asymmetry": 0.26, "isotope": "33S", "quadrupole_coupling_size_MHz": 1.65, "highest_NQR_line_MHz": 0.835}, "S2": {"Vzz_1e21_V_per_m2": -0.97, "asymmetry": 0.03, "isotope": "33S", "quadrupole_coupling_size_MHz": 1.62, "highest_NQR_line_MHz": 0.812}}}, "structure": {"cell": {"a": 17.364, "b": 3.983, "c": 7.967, "beta": 103.14}, "sites": [["Y", "4i", 0.1676, 0, 0.0915], ["Y", "4i", 0.169, 0, 0.5784], ["Y", "4i", 0.4975, 0, 0.7473], ["As", "2a", 0, 0, 0], ["P", "4i", 0.3331, 0, 0.6662], ["S", "2c", 0, 0, 0.5], ["S", "4i", 0.334, 0, 0.1665]], "relaxed_in": "r²SCAN", "starting_structure": "a calculated one from the Alexandria database"}, "ground_state": {"method": "r²SCAN", "program": "dft", "energy_above_hull_meV_per_atom": 4, "magnetic_order": "none"}, "notes_on_the_results": {"notes": ["At As, a coarser mesh of k-points changes the gradient by 10%.", "By Löwdin's projections, As's p orbital along the axis of Vzz holds 1.36 electrons, and the two across it 1.35 each on average. These counts move charge from anions to cations, so they compare only between sites with like neighbours, and to about 0.03 electron. In our tests an imbalance of under 0.2 electron followed the gradient poorly.", "At Y1, Y2, Y3, P, S1 and S2, a coarser mesh of k-points may change the gradient by up to a quarter, or by 0.04 × 10²¹ V/m² where it is small."]}, "run_times": {"this_property": ["r²SCAN single point with electric field gradients, 2 runs (12 atoms): 13 s (405 k-points) and 20 s (756 k-points) on 16 vCPUs (AMD EPYC).", "r²SCAN single point (12 atoms, 405 k-points): 14 s on 16 vCPUs (AMD EPYC).", "Together these used 13 vCPU-minutes."]}}